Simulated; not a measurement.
{"formula": "Pu2NCl3", "space_group": "Iba2", "property": "relaxed structure and formation energy", "method": {"name": "r²SCAN+U (U = 1 eV on Pu)", "program": "dft", "known_error": "On 18 oxides and halides of Np and Pu in our tests, each left out of the fit of its elements' energies, it missed measured formation enthalpies by 0.04 eV per atom on average, but, partly against estimated enthalpies, it put some halides 0.05 to 0.27 too low."}, "notes": ["A learned potential took the relaxation's first steps, and DFT finished it. No distortion of lower symmetry was looked for, except any that an order of spins or orbitals brings, so the crystal may be unstable against one.", "The values with spin–orbit coupling rest on a further run, with no atom moved and the spins started along c. All the others leave it out.", "The hull is built from a list of measured and predicted phases of these elements, in the same method. Most of those were relaxed by a learned potential and then loosely by DFT, which in a few left the potential's cell as it was.", "The energies of the metals with a U, and of O₂, F₂ and Cl₂, each have a shift that is fitted to measured formation enthalpies.", "The density takes Pu's mass number as 244.", "A label such as Cl1 counts that element's sites, in the structure's order.", "The formation energy is relative to Pu's fitted energy, N₂ molecules and Cl₂'s fitted energy.", "The moments on plutonium are the spins alone, without the orbital moment, which opposes the spin and is usually as large or larger. The real moments on plutonium, and their order, may be quite different, or they may vanish. With five 5f electrons plutonium's real moment is about 1 μB at most, and with six it is zero, so a larger spin here doesn't mean a larger real moment.", "Plutonium has no stable isotope, so this crystal is radioactive.", "Its gap is called direct or indirect in the zone of the magnetic cell, which is 4 times as large as the crystal's primitive cell and folds its bands.", "The formation energy isn't corrected for spin–orbit coupling.", "In our tests on NpO₂ and PuO₂, the gap in r²SCAN+U was 0.9 to 1.4 eV too narrow (against the measured gaps in McCleskey et al., J. Appl. Phys. 113, 013515, 2013).", "With spin–orbit coupling a gap in r²SCAN+U is usually too narrow, so it needn't be nearer the real one than the gap without.", "r²SCAN+U can choose the wrong magnetic order, or give one to a crystal that really has none."], "caution": "Some of these results are doubtful; see the notes after them.", "values": {"formation_energy_eV_per_atom": -2.222, "energy_above_hull_meV_per_atom": 0, "band_gap_eV": 1.53, "gap_is_direct": true, "least_direct_gap_eV": 1.53, "density_g_per_cm3": 7.14, "volume_Å3_per_atom": 23.58, "magnetic_order": "antiferromagnetic", "kind_of_order_is_decided_in_this_method": true, "net_moment_μB_per_formula_unit": 0.0, "band_gap_with_spin_orbit_eV": 1.34, "dimensions_of_bonding": 3, "is_polar": true, "nearest_neighbours_Å": {"Pu–N": 2.25, "Pu–Cl": 2.83}, "neighbours": {"Pu": "2 N at 2.25 and 2.38 Å (83° apart) and 5 Cl at 2.83 to 3.01 Å", "N": "4 Pu (2 at 2.25 and 2 at 2.38 Å)", "Cl1": "4 Pu (2 at 2.91 and 2 at 3.01 Å)", "Cl2": "3 Pu (1 at 2.83, 1 at 2.96 and 1 at 2.99 Å)"}, "shortest_distances_of_other_pairs_Å": {"Pu–Pu": 3.48}, "lowest_mixture_of_other_formulas": [{"formula": "Pu2Cl5", "space_group": "C2/c", "share_of_atoms": 0.583, "formation_energy_eV_per_atom": -2.451, "structure_is_from": "OQMD"}, {"formula": "Pu2N2Cl", "space_group": "P-3m1", "share_of_atoms": 0.417, "formation_energy_eV_per_atom": -1.761, "structure_is_by_analogy": true}], "energy_above_that_mixture_meV_per_atom": -58}, "structure": {"cell": {"a": 6.77, "b": 13.632, "c": 6.132}, "sites": [["Pu", "8c", 0.1763, 0.0927, 0], ["N", "4a", 0, 0, 0.2341], ["Cl", "4b", 0, 0.5, 0.2337], ["Cl", "8c", 0.1645, 0.2062, 0.4114]], "relaxed_in": "r²SCAN+U (U = 1 eV on Pu)", "before_relaxation": {"source": "a guess, made by putting other elements into another crystal's structure, and relaxing or resizing it with learned potentials", "left_out_as_compressed": true, "compared_with": "the relaxed cell, which is over 3% larger"}}, "notes_on_the_results": {"notes": ["The crystal's relaxation began in space group Ibam with 12 atoms in the primitive cell, and didn't keep that symmetry.", "Through its 2 N and 5 Cl, Pu shares edges with 6 Pu, and corners with 6 Pu.", "Another structure of this formula, one built by analogy with a form of Ce₂NCl₃, in space group C2/c, lies 7 meV per atom above the crystal.", "Against the structure on which the magnetic orders were first compared, the lowest one's relaxation shifts atoms by up to 0.08 Å.", "Occupations of the f shells' natural orbitals, out of 1 for each spin, with U = 1 eV on Pu: Pu, majority 0.99 × 4, 0.98, 0.09, 0.06 and minority 0.05, 0.04, 0.03, 0.02 × 2, 0.01 × 2. These 5f orbitals are found without spin–orbit coupling, which would mix them, so the real states are combinations of them.", "The electrons with a U may settle in several states, and this is the lowest that a search found in this cell. The orbitals with a U have less symmetry than the starting structure, and the atoms were free to follow. An order of f orbitals can distort a crystal far more here than it really does.", "Its band edges weren't searched for again with spin–orbit coupling, so its gap with that may be too wide."]}, "run_times": {"relaxation_and_ground_state": ["The learned potential PET-OMat, first guess at the structure, which DFT may not use (12 atoms): 10 s on 4 vCPUs (AMD EPYC).", "r²SCAN+U single point, 14 runs (spin-polarised): from 48 s (12 atoms, 32 k-points) to 5.5 min (24 atoms, 16 k-points, light settings) on 4 vCPUs, summing to 29 min.", "r²SCAN+U single point, 12 runs (spin-polarised): from 79 s (12 atoms, 32 k-points, light settings) to 52 min (48 atoms, 16 k-points, light settings) on 16 vCPUs, summing to 1.9 h.", "r²SCAN+U single point (48 atoms, 32 k-points, spin-polarised): 60 min on 32 vCPUs (Intel Xeon).", "r²SCAN+U search for the lowest filling of the orbitals, 2 runs (12 atoms, 16 k-points, spin-polarised, light settings): 64 s to 2.5 min each on 4 vCPUs (AMD EPYC).", "r²SCAN+U search for the lowest filling of the orbitals (48 atoms, 4 k-points, spin-polarised, light settings): 11 min on 16 vCPUs (AMD EPYC).", "r²SCAN+U relaxation, 3 runs (spin-polarised): from 71 s (12 atoms, 32 k-points, 2 steps) to 29 min (24 atoms, 18 k-points, 9 steps) on 16 vCPUs (Intel Xeon), summing to 37 min.", "r²SCAN+U relaxation (48 atoms, 12 k-points, spin-polarised, 8 steps): 3.8 h on 32 vCPUs (Intel Xeon).", "r²SCAN+U single point, with its SCF unconverged (12 atoms, 32 k-points, spin-polarised, light settings): 3.1 min on 4 vCPUs (AMD EPYC).", "r²SCAN+U single point, with its SCF unconverged (48 atoms, 32 k-points, spin-polarised): 58 min on 16 vCPUs (Intel Xeon).", "r²SCAN+U relaxation, with its SCF unconverged, 2 runs (spin-polarised): 5.5 min (24 atoms, 18 k-points) and 16 min (48 atoms, 12 k-points) on 16 vCPUs (Intel Xeon).", "r²SCAN+U single point with band energies (48 atoms, 32 k-points, bands at 61 k-points, spin-polarised): 29 min on 32 vCPUs (Intel Xeon).", "r²SCAN+U single point with band energies, 2 runs (48 atoms, spin-polarised): 9.7 min (9 k-points, bands at 10 k-points) and 39 min (32 k-points, bands at 37 k-points) on 16 vCPUs (Intel Xeon).", "r²SCAN+U+SOC single point with band energies (48 atoms, 9 k-points, bands at 10 k-points): 97 min on 32 vCPUs (Intel Xeon).", "Together these used 301 vCPU-hours."]}}